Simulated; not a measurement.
{"formula": "La5InTe4", "space_group": "I4/m", "property": "relaxed structure and formation energy", "method": {"name": "r²SCAN+rVV10", "program": "dft", "known_error": "On compounds with a large volume per atom in our tests, it missed measured formation enthalpies by 0.06 eV per atom and volumes by 1.7% on average. Its competing phases and elements may have used one too. Put on one zero, their energies agreed within 0.13 meV per atom in nine of ten, but about one magnetic run in fifty ended in another state."}, "notes": ["A learned potential took the relaxation's first steps, and DFT finished it. No distortion of lower symmetry was looked for, except any that an order of spins or orbitals brings, so the crystal may be unstable against one.", "The values with spin–orbit coupling rest on a further run, with no atom moved. All the others leave it out.", "The hull is built from a list of measured and predicted phases of these elements, in the same method. Most of those were relaxed by a learned potential and then loosely by DFT, which in a few left the potential's cell as it was.", "The states at the Fermi level are averaged over about 0.1 eV.", "A label such as La1 counts that element's sites, in the structure's order.", "The formation energy is relative to double hcp La, fcc In and trigonal Te.", "Our list of phases has no other structure of this formula, so none was compared."], "structure": {"cell": {"a": 10.275, "c": 6.478}, "sites": [["La", "2a", 0, 0, 0], ["La", "8h", 0.2044, 0.401, 0], ["In", "2b", 0, 0, 0.5], ["Te", "8h", 0.0985, 0.6984, 0]], "relaxed_in": "r²SCAN+rVV10", "before_relaxation": {"source": "a calculated one from the Alexandria database", "space_group": "I4/m", "cell": {"a": 10.296, "c": 6.492}, "sites": [["La", "2a", 0, 0, 0], ["La", "8h", 0.2019, 0.4008, 0], ["In", "2b", 0, 0, 0.5], ["Te", "8h", 0.0991, 0.6993, 0]]}}, "values": {"formation_energy_eV_per_atom": -1.613, "energy_above_hull_meV_per_atom": 0, "cohesive_energy_eV_per_atom": 4.99, "band_gap_eV": 0.0, "states_at_fermi_level_per_eV_per_atom": 0.45, "unenhanced_sommerfeld_coefficient_mJ_per_K2_per_mol_of_atoms": 1.06, "density_g_per_cm3": 6.41, "volume_Å3_per_atom": 34.19, "magnetic_order": "none", "formation_energy_with_spin_orbit_eV_per_atom": -1.611, "band_gap_with_spin_orbit_eV": 0.0, "states_at_fermi_level_with_spin_orbit_per_eV_per_atom": 0.45, "dimensions_of_bonding": 3, "is_polar": false, "nearest_neighbours_Å": {"La–In": 3.2, "La–Te": 3.24}, "neighbours": {"La1": "2 In at 3.24 Å and 4 Te at 3.26 Å", "La2": "1 In at 3.20 Å and 5 Te (3 at 3.24, 1 at 3.26 and 1 at 3.28 Å)", "In": "6 La (4 at 3.20 and 2 at 3.24 Å) [octahedron]", "Te": "6 La (3 at 3.24, 2 at 3.26 and 1 at 3.28 Å)"}, "lowest_mixture_of_other_formulas": [{"formula": "La4InTe3", "space_group": "I4/mmm", "share_of_atoms": 0.8, "formation_energy_eV_per_atom": -1.556, "structure_is_from": "Alexandria"}, {"formula": "LaTe", "space_group": "Fm-3m", "share_of_atoms": 0.2, "formation_energy_eV_per_atom": -1.842, "structure_is_from": "the Materials Project"}], "energy_above_that_mixture_meV_per_atom": 0}, "notes_on_the_results": {"notes": ["Through its 4 Te, La1 shares edges with 4 La, and corners with 12 La (La–Te–La 89 to 178°). Through its 5 Te, La2 shares edges with 8 La, and corners with 9 La (La–Te–La 88 to 180°). That count leaves out In.", "The relaxed crystal is itself among the listed phases, one from Alexandria.", "No lower state came from starting with parallel spins."]}, "run_times": {"relaxation_and_ground_state": ["The learned potential PET-MAD, first guess at the structure, which DFT may not use (10 atoms): 14 s on 4 vCPUs (Intel Xeon).", "r²SCAN+rVV10 single point, 2 runs (10 atoms): 13 s (96 k-points, light settings) and 31 s (32 k-points, spin-polarised) on 4 vCPUs.", "r²SCAN+rVV10 single point, 3 runs (10 atoms): from 7 s (96 k-points, spin-polarised, light settings) to 11 s (256 k-points) on 16 vCPUs (AMD EPYC), summing to 27 s.", "r²SCAN+rVV10 relaxation (10 atoms, 108 k-points, 4 steps): 10 s on 16 vCPUs (AMD EPYC).", "r²SCAN+rVV10 single point with band energies (10 atoms, 160 k-points, bands at 107 k-points): 18 s on 16 vCPUs (AMD EPYC).", "r²SCAN+rVV10 single point with density of states (10 atoms, 81 k-points, 648-point k-mesh for the density of states): 15 s on 16 vCPUs (AMD EPYC).", "r²SCAN+rVV10+SOC single point with density of states (10 atoms, 81 k-points, 648-point k-mesh for the density of states): 47 s on 16 vCPUs (AMD EPYC).", "Together these used 35 vCPU-minutes."]}}